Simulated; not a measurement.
{"series": "Loss of Cl from YClₙ as a radical, in the gas", "what_changes": "the number of ligands, n", "about": "These values are gathered from the members' own records, and the series may have further members that aren't given here. A pair of members is compared in the methods that have both. The methods disagree on it if two put it in opposite orders, each by more than any stated margin, and it's otherwise too close to tell if one is within that margin. Signs are counted likewise. A percentage is null where the mean size is within the margin. Agreement between methods doesn't show that they're right.", "quantities": [{"quantity": "the reaction's enthalpy at 298 K, in kJ/mol", "methods_and_checks": ["Single points, in Gaussian bases, on PBE0-D3(BJ) structures, with shared vibrational and spin–orbit terms. CCSD(T) is in a triple-zeta basis, with MP2's correction to quadruple zeta. A member may never have been made. The check that follows covers only the members that are marked as within it. On 30 measured transition metals' bond enthalpies (nearly all to F, Cl or methyl, and none of them to Zr or Hf), ωB97M-V is off by a mean of 18 kJ/mol (4.8%), and passes the marks that were set beforehand."], "members": [{"member": "YCl3", "ωB97M-V": 520.6, "PBE0-D3(BJ)": 509.0, "r²SCAN-D4": 516.1, "ωB97M(2)": 507.1, "CCSD(T)": 510.8}, {"member": "YCl2", "ωB97M-V": 474.3, "PBE0-D3(BJ)": 493.7, "r²SCAN-D4": 501.2, "ωB97M(2)": 477.6, "CCSD(T)": 461.0}, {"member": "YCl", "note": "The DFT code warned of Y in CCSD(T) (reference not lowest), so that method's value is less sure.", "ωB97M-V": 509.4, "PBE0-D3(BJ)": 503.0, "r²SCAN-D4": 508.8, "ωB97M(2)": 512.3, "CCSD(T)": 509.7}], "agreement": {"margin": 4.0, "all methods": {"on_each_member's_sign": {"agree": 3, "disagree": 0}, "on_each_pair's_order": {"agree": 2, "disagree": 1}}, "PBE0-D3(BJ) against ωB97M-V": {"on_each_member's_sign": {"agree": 3, "disagree": 0}, "on_each_pair's_order": {"agree": 3, "disagree": 0}, "mean_difference": 0.467, "mean_absolute_difference_as_percent_of_the_mean_size": 2.5, "mean_absolute_difference_in_changes_between_members_as_percent_of_their_mean_size": 67.0}, "r²SCAN-D4 against ωB97M-V": {"on_each_member's_sign": {"agree": 3, "disagree": 0}, "on_each_pair's_order": {"agree": 3, "disagree": 0}, "mean_difference": 7.27, "mean_absolute_difference_as_percent_of_the_mean_size": 2.1, "mean_absolute_difference_in_changes_between_members_as_percent_of_their_mean_size": 67.8}, "ωB97M(2) against ωB97M-V": {"on_each_member's_sign": {"agree": 3, "disagree": 0}, "on_each_pair's_order": {"agree": 2, "disagree": 1}, "mean_difference": -2.43, "mean_absolute_difference_as_percent_of_the_mean_size": 1.3, "mean_absolute_difference_in_changes_between_members_as_percent_of_their_mean_size": 36.3}, "CCSD(T) against ωB97M-V": {"on_each_member's_sign": {"agree": 3, "disagree": 0}, "on_each_pair's_order": {"agree": 2, "disagree": 0, "too_close_to_tell": 1}, "mean_difference": -7.6, "mean_absolute_difference_as_percent_of_the_mean_size": 1.6, "mean_absolute_difference_in_changes_between_members_as_percent_of_their_mean_size": 29.4}}}, {"quantity": "the length of the bond that breaks, in Å", "methods_and_checks": ["Relaxed in PBE0-D3(BJ), in the DFT code. On 33 measured gas-phase bond lengths, PBE0-D3(BJ) is off by a mean of 0.009 Å (0.5%), and passes the marks that were set beforehand."], "members": [{"member": "YCl3", "PBE0-D3(BJ)": 2.431}, {"member": "YCl2", "PBE0-D3(BJ)": 2.416}, {"member": "YCl", "PBE0-D3(BJ)": 2.382}]}]}